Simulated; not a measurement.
{"material": "amorphous SiO₂/largely crystalline HfO₂ with an oxide layer of 50% Hg and 50% Lu", "family": "dipole layers between amorphous silica and largely crystalline hafnia", "design": {"dopant": "Lu", "codopant": "Hg", "share": 50}, "added_cations_1e14_per_cm2": {"Hg": 3.63, "Lu": 3.63}, "method": "Learned potentials made this structure. NEP89 quenched the two films, and PET-MAD relaxed them, and then, with every mass set to 25 u, melted the middle of the stack at 5000 K, held it at 3200 K for 4.5 ps, cooled it to 1400 K in 9 ps and then to 100 K, and relaxed it. r²SCAN at 500 eV (PAW, Γ point, dipole correction) then relaxed it for up to 12 steps, towards 0.12 eV/Å. Atoms tagged 0 stayed where the potentials put them, and those tagged 2 moved as one body. The undoped stacks' and crystalline oxides' values were calculated beforehand in the DFT code, with the same PAW files. A threshold shift is the vacuum step of a blank, which is the same stack with a layer of HfO₂, less this stack's.", "check_against_measurements": "This method missed its check: for six elements, differences between mean shifts were 0.32 V off, where 0.25 was allowed and predicting no change gives 0.44. That supports a large change's direction, and not its size. The other quantities are unchecked. No measured shift was compared for Hg. No measured shift was compared for Lu.", "limits": "There is no silicon channel, gate metal or fixed charge, and the layer was put at the interface by hand. The potentials have no explicit long-range electrostatics. PET-MAD's energies favour large dipoles more than r²SCAN's do, so it probably exaggerates differences between layers. The slab's free faces can set its gap. The melt's height is fixed by an assumed volume for each oxide, which the added thickness mostly repeats.", "note": "This is one small glass. Its step scatters from glass to glass by 0.6 to 1.2 V, depending on the layer, so only the mean of many is a prediction. A state's shares are as the DFT code divides it among the atoms, and another division would give other shares.", "zero_of_the_shifts": "The blank only adds HfO₂ to HfO₂, which should shift nothing, yet its vacuum step lies 0.26 ± 0.05 V from that of the stack with no layer, for an unknown cause. So the zero of these shifts is unsure by about that much, and those from the blank were mostly more negative than the measured ones.", "r2SCAN": {"vacuum_step_hafnia_less_silica_eV": -1.302, "slab_gap_eV": 2.317, "highest_filled_state_shares": {"O": 0.87, "Si": 0.0, "Hf": 0.02, "Lu": 0.02, "Hg": 0.09}, "lowest_empty_state_shares": {"O": 0.51, "Si": 0.05, "Hf": 0.01, "Lu": 0.0, "Hg": 0.43}, "threshold_shift_V": -0.372, "largest_force_left_eV_per_angstrom": 0.111, "dopants": {"Hg": {"effective_coordination_number": 2.62, "oxygen_bond_angstrom": 2.114, "share_of_its_oxygens_on_Si": 0.45, "share_of_its_oxygens_on_Hf": 0.64}, "Lu": {"effective_coordination_number": 5.05, "oxygen_bond_angstrom": 2.202, "share_of_its_oxygens_on_Si": 0.43, "share_of_its_oxygens_on_Hf": 0.81}}, "Si_O_Si_bridges": 40, "oxygens_on_one_Si": 16, "O_O_bonds": 0}, "structure_from_the_learned_potentials": {"cell_angstrom": [10.5, 10.5, 29.0], "elements": "O O O Si O O O Si Si Si O O O O Si O O O O O O O O O O Si Si O O O Si Si O Si O O Si O O O Si Si Si O Si O O Si O O O O O O O O Si O Si O O Si Si O Si O Si Si O Si O O O Hf O O Hf O O Hf O O O Hf O O Hf Hf Hf O O Hf Hf O O O Hf Hf O O O O O O O Hf O Hf Hf Hf O O O O O O O Hf O O Hf O O Hf O Hf O O O Hf Hf O Hf O O O O O O O O Hf Hf O Lu Lu O O Hg O Lu O Lu Hg O O O O O Hg O Hg", "tags": "100111011010110110000010100110101110001000001010011100100010110000110111221221111112122221112211212222122111121212221111221121111111212112222121111111111111111111", "positions_angstrom": [[7.059, 10.289, 12.244], [8.244, 7.063, 5.06], [1.873, 1.411, 6.879], [0.36, 3.088, 12.118], [1.198, 4.424, 11.725], [2.276, 6.192, 10.06], [1.326, 9.439, 7.148], [6.696, 6.038, 10.715], [0.169, 3.035, 9.248], [7.905, 9.722, 8.355], [6.715, 3.263, 13.723], [9.821, 8.393, 6.338], [4.741, 9.835, 11.017], [4.339, 4.302, 15.07], [4.308, 3.884, 6.268], [3.349, 0.945, 14.419], [3.636, 4.064, 10.455], [9.495, 9.501, 8.684], [7.973, 9.884, 5.144], [5.726, 4.216, 5.544], [7.394, 2.097, 5.412], [3.8, 10.243, 7.373], [2.567, 5.653, 16.774], [7.485, 3.846, 7.461], [7.389, 5.8, 9.259], [7.238, 3.66, 5.848], [0.405, 1.994, 6.628], [1.21, 2.247, 13.217], [6.251, 4.566, 11.32], [1.698, 5.361, 7.615], [7.474, 6.532, 13.32], [2.68, 9.256, 7.996], [1.728, 3.381, 8.988], [3.067, 9.867, 11.035], [0.057, 2.311, 10.703], [7.784, 0.582, 7.474], [1.443, 4.853, 6.084], [3.001, 4.612, 5.574], [5.174, 2.723, 19.844], [8.394, 4.509, 5.07], [8.338, 4.94, 8.319], [3.43, 1.327, 7.268], [1.965, 6.646, 8.554], [0.536, 7.417, 8.611], [6.224, 0.012, 10.864], [4.382, 4.26, 7.872], [9.438, 4.174, 9.331], [0.031, 8.687, 7.74], [7.431, 8.528, 7.316], [2.462, 9.758, 9.528], [8.327, 5.327, 14.067], [3.811, 2.843, 12.798], [0.649, 3.451, 5.991], [0.347, 5.81, 5.281], [7.026, 9.746, 9.674], [4.195, 2.248, 6.181], [9.213, 5.822, 5.596], [9.158, 5.789, 7.223], [8.274, 3.68, 13.881], [9.852, 1.128, 5.748], [5.886, 6.208, 13.497], [4.051, 5.074, 16.511], [8.248, 0.815, 5.92], [3.086, 7.684, 7.935], [8.273, 8.459, 5.901], [10.147, 2.132, 8.023], [2.597, 5.098, 11.2], [3.409, 3.448, 9.0], [3.798, 1.894, 8.74], [2.788, 1.644, 13.081], [3.472, 5.673, 12.427], [7.894, 6.519, 11.75], [9.212, 1.032, 21.665], [5.289, 9.869, 22.366], [1.2, 9.83, 19.862], [4.015, 2.726, 23.563], [5.488, 6.19, 22.053], [4.252, 3.832, 17.621], [5.048, 9.102, 14.026], [9.573, 4.206, 19.26], [5.027, 5.751, 19.64], [9.084, 3.861, 21.429], [9.15, 0.669, 17.934], [2.908, 7.752, 23.309], [2.218, 8.928, 15.653], [1.12, 4.402, 21.87], [5.382, 2.656, 22.023], [7.842, 0.99, 23.201], [0.451, 6.398, 21.853], [8.687, 9.763, 15.544], [5.286, 6.073, 16.834], [6.97, 9.695, 14.096], [2.668, 4.405, 23.172], [3.469, 9.707, 23.758], [7.833, 3.077, 19.276], [7.237, 7.1, 20.97], [0.05, 2.6, 22.13], [0.962, 0.976, 18.712], [6.088, 8.138, 22.854], [6.937, 5.977, 23.55], [3.874, 4.309, 21.527], [6.403, 4.375, 21.646], [10.316, 2.211, 19.807], [8.802, 9.51, 23.163], [1.214, 8.347, 22.4], [6.243, 4.305, 18.715], [8.876, 9.692, 20.065], [4.548, 0.928, 19.062], [8.293, 1.13, 19.651], [8.063, 7.611, 22.724], [2.669, 8.613, 11.914], [9.211, 2.659, 23.682], [6.676, 3.591, 16.882], [1.537, 2.735, 23.735], [1.639, 6.161, 23.614], [1.192, 0.743, 22.194], [4.565, 9.586, 19.92], [8.758, 7.56, 19.428], [6.58, 0.671, 18.64], [10.086, 4.99, 17.392], [10.3, 9.84, 21.601], [3.942, 7.779, 21.651], [5.516, 9.106, 16.692], [5.044, 4.342, 13.041], [6.226, 0.046, 23.94], [2.733, 8.478, 20.028], [9.628, 7.894, 21.353], [2.667, 1.796, 19.29], [7.419, 8.359, 18.144], [1.155, 6.2, 18.146], [7.385, 10.07, 17.104], [7.803, 5.652, 18.73], [7.974, 4.303, 23.048], [3.137, 7.936, 18.266], [6.505, 0.928, 21.636], [1.864, 6.678, 20.186], [6.497, 0.653, 15.442], [6.736, 2.742, 23.531], [9.367, 6.035, 23.06], [3.892, 0.93, 21.687], [4.093, 6.018, 23.572], [3.903, 9.873, 15.631], [2.768, 1.126, 23.334], [1.22, 4.319, 19.005], [5.323, 7.594, 18.254], [3.2, 4.013, 19.543], [7.818, 7.893, 14.034], [2.635, 0.763, 11.728], [10.44, 2.098, 15.887], [8.889, 3.084, 15.206], [4.446, 7.69, 12.421], [1.306, 1.006, 16.792], [5.317, 2.434, 15.87], [7.704, 2.809, 10.68], [4.226, 0.904, 17.099], [9.978, 5.94, 20.048], [10.316, 7.704, 18.094], [5.514, 7.085, 10.723], [9.294, 3.356, 12.604], [0.202, 9.21, 15.692], [6.083, 1.586, 10.545], [8.161, 5.314, 16.434]]}, "structure_after_r2SCAN": {"cell_angstrom": [10.5, 10.5, 29.0], "elements": "O O O Si O O O Si Si Si O O O O Si O O O O O O O O O O Si Si O O O Si Si O Si O O Si O O O Si Si Si O Si O O Si O O O O O O O O Si O Si O O Si Si O Si O Si Si O Si O O O Hf O O Hf O O Hf O O O Hf O O Hf Hf Hf O O Hf Hf O O O Hf Hf O O O O O O O Hf O Hf Hf Hf O O O O O O O Hf O O Hf O O Hf O Hf O O O Hf Hf O Hf O O O O O O O O Hf Hf O Lu Lu O O Hg O Lu O Lu Hg O O O O O Hg O Hg", "tags": "100111011010110110000010100110101110001000001010011100100010110000110111221221111112122221112211212222122111121212221111221121111111212112222121111111111111111111", "positions_angstrom": [[7.117, 10.409, 12.264], [8.244, 7.063, 5.06], [1.873, 1.411, 6.879], [0.471, 3.15, 12.087], [1.291, 4.505, 11.758], [2.335, 6.224, 10.057], [1.326, 9.439, 7.148], [6.771, 6.022, 10.74], [0.175, 3.082, 9.219], [7.905, 9.722, 8.355], [6.94, 3.375, 13.83], [9.821, 8.393, 6.338], [4.816, 9.881, 11.012], [4.661, 4.374, 15.13], [4.308, 3.884, 6.268], [3.383, 0.891, 14.357], [3.661, 4.061, 10.454], [9.495, 9.501, 8.684], [7.973, 9.884, 5.144], [5.726, 4.216, 5.544], [7.394, 2.097, 5.412], [3.8, 10.243, 7.373], [3.027, 5.792, 16.89], [7.485, 3.846, 7.461], [7.388, 5.795, 9.258], [7.238, 3.66, 5.848], [0.405, 1.994, 6.628], [1.314, 2.297, 13.178], [6.277, 4.574, 11.363], [1.698, 5.361, 7.615], [7.625, 6.604, 13.303], [2.68, 9.256, 7.996], [1.746, 3.397, 8.967], [3.143, 9.918, 11.026], [0.124, 2.377, 10.695], [7.784, 0.582, 7.474], [1.443, 4.853, 6.084], [3.001, 4.612, 5.574], [5.666, 2.892, 19.868], [8.394, 4.509, 5.07], [8.338, 4.94, 8.319], [3.43, 1.327, 7.268], [1.965, 6.646, 8.554], [0.536, 7.417, 8.611], [6.3, 0.053, 10.858], [4.382, 4.26, 7.872], [9.511, 4.242, 9.275], [0.031, 8.687, 7.74], [7.431, 8.528, 7.316], [2.501, 9.757, 9.538], [8.509, 5.458, 14.132], [3.942, 2.895, 12.869], [0.649, 3.451, 5.991], [0.347, 5.81, 5.281], [7.07, 9.722, 9.701], [4.195, 2.248, 6.181], [9.213, 5.822, 5.596], [9.158, 5.789, 7.223], [8.497, 3.812, 13.969], [9.852, 1.128, 5.748], [6.038, 6.291, 13.513], [4.486, 5.213, 16.548], [8.248, 0.815, 5.92], [3.086, 7.684, 7.935], [8.273, 8.459, 5.901], [10.147, 2.132, 8.023], [2.693, 5.149, 11.202], [3.417, 3.447, 8.997], [3.798, 1.894, 8.74], [2.897, 1.686, 13.055], [3.601, 5.723, 12.418], [8.025, 6.425, 11.742], [9.733, 1.212, 21.688], [5.809, 10.049, 22.389], [1.702, 10.001, 19.887], [4.535, 2.906, 23.586], [6.008, 6.369, 22.076], [4.784, 3.997, 17.657], [5.215, 9.245, 14.034], [10.075, 4.372, 19.302], [5.526, 5.927, 19.597], [9.622, 4.049, 21.452], [9.548, 0.8, 17.894], [3.428, 7.932, 23.332], [2.533, 8.962, 15.748], [1.641, 4.582, 21.893], [5.902, 2.836, 22.046], [8.362, 1.169, 23.224], [0.971, 6.578, 21.876], [9.038, 9.753, 15.516], [5.701, 6.258, 16.721], [7.137, 9.785, 14.131], [3.188, 4.585, 23.195], [3.989, 9.887, 23.781], [8.33, 3.239, 19.354], [7.75, 7.25, 21.001], [0.57, 2.78, 22.153], [1.481, 1.148, 18.733], [6.608, 8.318, 22.878], [7.457, 6.157, 23.573], [4.395, 4.489, 21.55], [6.923, 4.555, 21.669], [10.79, 2.345, 19.777], [9.322, 9.69, 23.186], [1.734, 8.527, 22.423], [6.774, 4.453, 18.762], [9.379, 9.865, 20.092], [5.03, 1.112, 19.057], [8.764, 1.273, 19.642], [8.584, 7.791, 22.747], [2.775, 8.684, 11.952], [9.731, 2.839, 23.706], [7.236, 3.792, 16.924], [2.058, 2.915, 23.758], [2.159, 6.341, 23.637], [1.712, 0.923, 22.218], [5.039, 9.783, 19.913], [9.216, 7.743, 19.461], [7.033, 0.857, 18.631], [10.587, 5.133, 17.412], [10.82, 10.019, 21.624], [4.462, 7.959, 21.674], [5.96, 9.277, 16.563], [5.148, 4.428, 13.089], [6.746, 0.226, 23.964], [3.248, 8.67, 20.058], [10.142, 8.073, 21.374], [3.154, 1.996, 19.288], [7.837, 8.539, 18.19], [1.605, 6.398, 18.224], [7.832, 10.222, 17.08], [8.321, 5.816, 18.725], [8.495, 4.483, 23.071], [3.598, 8.15, 18.274], [7.026, 1.108, 21.659], [2.388, 6.857, 20.212], [6.986, 0.856, 15.412], [7.256, 2.922, 23.554], [9.887, 6.215, 23.083], [4.412, 1.11, 21.71], [4.614, 6.197, 23.595], [4.135, 10.031, 15.662], [3.288, 1.306, 23.357], [1.694, 4.485, 19.062], [5.769, 7.752, 18.153], [3.711, 4.235, 19.562], [7.992, 8.012, 13.9], [2.749, 0.853, 11.667], [10.813, 2.176, 15.905], [9.328, 3.24, 15.168], [4.577, 7.79, 12.466], [1.719, 1.119, 16.801], [5.869, 2.631, 15.95], [7.767, 2.68, 11.168], [4.65, 1.056, 17.084], [10.497, 6.139, 20.043], [10.751, 7.875, 18.095], [5.643, 7.132, 10.798], [9.371, 3.448, 12.568], [0.533, 9.273, 15.696], [6.226, 1.615, 10.443], [8.751, 5.618, 16.432]]}, "run_times": ["melt and quench of 2 cells with the learned potential PET-MAD, 64 runs (162 atoms): 2,402 to 5,779 s each on 4 vCPUs (AMD EPYC, Intel Xeon).", "r²SCAN relaxation, 122 runs (162 atoms): 155 to 1,559 s each on 16 vCPUs (AMD EPYC, Intel Xeon).", "HSE06 single point, 3 runs (162 atoms): 502 to 911 s each on 16 vCPUs (AMD EPYC, Intel Xeon)."]}